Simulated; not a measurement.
{"material": "amorphous Zr₄₂Te₅₈ oxide", "family": "optical oxide films and glasses", "design": {"base": "Te", "second": "Zr", "second_percent": 42, "third": null, "third_percent": 0, "fourth": null, "fourth_percent": 0}, "nominal_atomic_percent": {"O": 66.67, "Te": 19.33, "Zr": 14.0}, "method": "One cell of this glass, which learned potentials quenched from the melt and DFT then relaxed. One cell's values scatter about the glass's. Springs kept the hot anions from pairing. So fast a quench leaves more disorder than a real glass has, and the composition may really crystallise or unmix. VASP then calculated the cells in r²SCAN+rVV10 at one k-point, without spin. A cell counts as relaxed if no force is over 0.15 eV/Å. A learned potential proposes how the ions follow a strain or a field, and directions in which it slides are pinned. That can leave one cell's modulus a fifth too high. The moduli are Voigt's averages, an upper bound. Neighbours are counted within 1.32 times the cation's usual distance to its three nearest anions, and their means are over the cations. The mean bond length averages each kind of bond's median. The formation energy is from the elements' crystals and molecules, whose runs had their own cutoff and k-meshes, with no correction. The electrons' responses are plain r²SCAN's. The spectrum is of independent electrons on a finer mesh, with the empty bands raised by HSE06's shift. Tauc's line is fitted where α is 30,000 to 200,000 per cm, and no gap is given where it ends well below the cells' lowest transitions. The index is at 633 nm, from ε∞ in a finite field, with that spectrum's dispersion.", "check_against_measurements": {"summary": "Against measurements on dense films and bulk glasses of oxides and oxynitrides, this method's mean error, and its root-mean-square error in a change, were: density 1% low and 5% (45 cases); Young's modulus 18% low and 21% (29 cases); index 1% high and 3% (34 cases); dielectric constant κ 3% low and 37% (76 cases); Tauc gap 13% low and 23% (31 cases, and 1 with no value). Over amorphous materials of all sorts, they were 1% high and 2% for 50 bond lengths, and 1% high and 13% for 53 coordination numbers. No formation energy or thermal conductivity was compared.", "properties": {"density": {"bar": "met", "least_change_taken_as_resolved": "12%"}, "Young's modulus": {"bar": "missed, with an error in a change of 21% (23% among films), against a bar of 11% and 64% for predicting no change", "least_change_taken_as_resolved": "26%"}, "refractive index": {"bar": "missed, with an error in a change of 4.1% among films, against a bar of 3.5% and 19% for predicting no change", "least_change_taken_as_resolved": "7%"}, "dielectric constant κ": {"bar": "missed, with an error in a change of 37% (45% among films), against a bar of 15% and 90% for predicting no change", "least_change_taken_as_resolved": "57%"}, "Tauc gap": {"bar": "missed, with an error in a change of 23%, against a bar of 9% and 39% for predicting no change", "least_change_taken_as_resolved": "26%"}, "mean bond length": {"bar": "missed, with an error in a change of 2.7% among films, against a bar of 2% and 22% for predicting no change", "least_change_taken_as_resolved": "4%"}, "mean coordination number": {"bar": "missed, with an error in a change of 13% (15% among films), against a bar of 10% and 69% for predicting no change", "least_change_taken_as_resolved": "17%"}}}, "caution": "Some of these results are doubtful; see the notes after them.", "atoms_in_the_cell": {"O": 68, "Te": 20, "Zr": 14}, "density_g_per_cm3": 5.305, "youngs_modulus_gpa": 60.38, "mean_coordination": 4.971, "mean_bond_length_angstrom": 2.04, "formation_energy_ev_per_atom": -2.143, "bulk_modulus_gpa": 39.4, "shear_modulus_gpa": 24.257, "failures": [], "structure_from_the_learned_potential": {"cubic_cell_side_angstrom": 11.562, "positions_angstrom": {"O": [[4.089, 3.515, 7.699], [4.618, 10.121, 3.888], [10.573, 5.808, 1.57], [3.047, 1.746, 6.019], [4.441, 11.048, 6.424], [5.208, 6.428, 1.672], [2.249, 7.832, 11.109], [5.483, 10.011, 9.011], [3.411, 5.987, 6.02], [8.759, 11.196, 5.666], [8.573, 4.945, 11.032], [0.686, 1.884, 9.627], [3.733, 0.76, 8.565], [2.56, 5.54, 1.725], [6.137, 4.0, 1.145], [5.601, 0.456, 10.696], [7.914, 5.766, 2.65], [7.054, 0.38, 7.331], [9.989, 10.028, 10.056], [9.081, 1.515, 8.778], [0.181, 0.462, 5.443], [1.071, 6.777, 3.758], [4.635, 3.231, 10.729], [10.647, 4.426, 9.096], [5.665, 5.713, 10.802], [1.939, 10.72, 6.848], [4.107, 3.062, 1.988], [6.822, 3.521, 8.988], [2.118, 3.706, 4.127], [0.545, 8.653, 9.1], [2.595, 10.315, 9.917], [10.056, 2.45, 11.086], [9.722, 7.286, 9.152], [8.292, 8.759, 5.1], [2.687, 8.744, 5.188], [5.572, 6.132, 7.822], [8.864, 3.758, 7.451], [10.799, 8.171, 0.023], [4.747, 0.204, 1.54], [9.548, 8.197, 2.704], [0.531, 5.854, 10.832], [8.208, 10.334, 2.703], [2.151, 3.482, 0.17], [5.845, 0.992, 4.271], [0.44, 11.437, 11.185], [7.552, 2.266, 11.215], [8.103, 9.487, 8.024], [5.911, 9.059, 1.916], [2.203, 10.132, 0.967], [3.267, 5.385, 10.155], [9.263, 0.115, 0.286], [10.841, 2.464, 6.69], [4.751, 3.687, 4.836], [9.183, 2.089, 4.732], [11.137, 11.4, 8.157], [10.722, 0.74, 3.0], [8.41, 7.41, 0.341], [1.358, 10.341, 3.559], [7.338, 9.801, 11.266], [2.834, 0.996, 3.49], [3.597, 8.141, 7.858], [11.147, 9.97, 1.546], [7.064, 1.165, 1.853], [3.166, 8.168, 2.367], [3.09, 1.027, 11.469], [6.966, 2.79, 5.978], [1.235, 4.201, 7.041], [11.188, 8.588, 5.425]], "Te": [[0.814, 11.32, 2.027], [6.957, 10.955, 9.808], [7.305, 10.188, 6.459], [10.258, 8.961, 8.426], [1.852, 6.582, 9.718], [1.201, 7.631, 5.515], [2.433, 2.46, 10.191], [1.616, 7.116, 1.875], [6.299, 2.861, 4.222], [9.52, 9.797, 4.096], [8.838, 1.821, 1.013], [4.96, 7.846, 2.942], [4.654, 1.43, 7.046], [10.785, 4.383, 7.214], [3.807, 10.757, 11.54], [2.359, 2.611, 2.603], [9.643, 6.317, 3.102], [0.933, 0.782, 7.265], [11.02, 1.968, 4.448], [4.69, 7.229, 6.624]], "Zr": [[8.725, 3.383, 9.598], [4.14, 4.79, 0.537], [5.237, 4.552, 9.109], [10.578, 0.686, 10.075], [5.599, 2.011, 0.559], [2.958, 3.941, 5.996], [6.138, 11.055, 2.8], [9.12, 9.328, 0.683], [0.728, 9.495, 10.98], [8.543, 1.792, 6.762], [3.595, 10.209, 8.177], [10.102, 6.363, 10.96], [7.099, 5.78, 0.654], [2.981, 10.873, 4.753]]}}, "structure_relaxed_by_dft": {"cubic_cell_side_angstrom": 11.546, "positions_angstrom": {"O": [[4.087, 3.528, 7.668], [4.627, 10.078, 3.881], [10.647, 5.913, 1.631], [3.027, 1.727, 6.013], [4.448, 11.039, 6.401], [5.242, 6.438, 1.701], [2.315, 7.798, 10.893], [5.427, 9.956, 9.048], [3.429, 5.985, 6.003], [8.798, 11.286, 5.818], [8.63, 4.976, 11.055], [0.718, 1.687, 9.781], [3.762, 0.766, 8.538], [2.565, 5.564, 1.704], [6.126, 4.003, 1.148], [5.589, 0.43, 10.688], [7.99, 5.699, 2.644], [6.981, 0.415, 7.374], [9.801, 10.006, 9.888], [9.057, 1.52, 8.794], [0.255, 0.598, 5.371], [1.204, 6.736, 3.789], [4.622, 3.211, 10.707], [10.736, 4.327, 9.096], [5.672, 5.697, 10.798], [1.919, 10.743, 6.799], [4.077, 3.035, 1.945], [6.834, 3.496, 8.983], [2.132, 3.668, 4.064], [0.462, 8.616, 8.903], [2.563, 10.392, 9.833], [10.034, 2.395, 11.091], [9.663, 7.272, 9.187], [8.313, 8.852, 5.119], [2.703, 8.75, 5.197], [5.54, 6.142, 7.844], [8.86, 3.798, 7.496], [10.837, 8.317, 0.023], [4.72, 0.145, 1.533], [9.498, 8.156, 2.805], [0.539, 5.895, 10.829], [8.219, 10.322, 2.696], [2.133, 3.452, 0.16], [5.91, 0.963, 4.292], [0.198, 11.164, 11.296], [7.535, 2.291, 11.221], [7.956, 9.421, 7.972], [5.944, 9.034, 1.946], [2.153, 10.065, 0.901], [3.27, 5.322, 10.131], [9.158, 0.099, 0.259], [10.782, 2.455, 6.714], [4.746, 3.61, 4.795], [9.122, 2.124, 4.74], [11.117, 11.384, 8.107], [10.767, 0.942, 2.973], [8.441, 7.43, 0.412], [1.4, 10.315, 3.524], [7.283, 9.762, 11.27], [2.91, 0.998, 3.457], [3.554, 8.111, 7.836], [10.863, 10.038, 1.926], [7.033, 1.14, 1.834], [3.221, 8.176, 2.315], [3.085, 1.012, 11.454], [6.948, 2.844, 5.996], [1.23, 4.159, 6.966], [11.181, 8.539, 5.262]], "Te": [[0.749, 11.238, 1.994], [6.923, 10.883, 9.798], [7.297, 10.248, 6.4], [10.109, 8.907, 8.339], [1.859, 6.461, 9.633], [1.226, 7.648, 5.523], [2.415, 2.431, 10.178], [1.651, 7.138, 1.932], [6.329, 2.838, 4.236], [9.584, 9.794, 4.057], [8.81, 1.807, 1.018], [4.974, 7.852, 2.974], [4.657, 1.44, 7.016], [10.765, 4.359, 7.223], [3.805, 10.745, 11.536], [2.337, 2.552, 2.557], [9.671, 6.286, 3.171], [0.917, 0.802, 7.218], [10.957, 2.109, 4.448], [4.691, 7.227, 6.626]], "Zr": [[8.739, 3.403, 9.621], [4.155, 4.796, 0.56], [5.238, 4.521, 9.091], [10.509, 0.621, 10.04], [5.568, 1.995, 0.551], [2.958, 3.928, 5.944], [6.165, 11.018, 2.798], [9.118, 9.385, 0.701], [0.867, 9.399, 10.729], [8.49, 1.786, 6.785], [3.598, 10.197, 8.124], [10.115, 6.44, 11.023], [7.106, 5.783, 0.666], [2.984, 10.9, 4.719]]}}, "notes_on_the_results": {"known_limit": "In the comparison with measurements, five of nine films with much La or Zr had a calculated κ of 1.6 to 1.8 times the measured one, though two of LaLuO₃ had a third too little. So a rise in κ that comes from adding either may not be real. "}, "run_times": ["melt and quench on the learned potential PET-MAD-S 1.6 (with VASP's single points, to correct its pressure), 6 runs (99 to 102 atoms): 6,787 to 9,866 s each on 4 vCPUs (AMD EPYC, Intel Xeon).", "r²SCAN+rVV10 relaxation in VASP, 6 runs (99 to 102 atoms): 490 to 2,222 s each on 16 vCPUs (AMD EPYC, Intel Xeon).", "r²SCAN response to a field in VASP, 4 runs (99 to 102 atoms): 1,245 to 2,551 s each on 16 vCPUs (AMD EPYC, Intel Xeon).", "r²SCAN+rVV10 force constants in VASP, 4 runs (99 to 102 atoms): 446 to 695 s each on 16 vCPUs (AMD EPYC, Intel Xeon).", "r²SCAN+rVV10 elastic constants in VASP, 6 runs (99 to 102 atoms): 725 to 1,595 s each on 16 vCPUs (AMD EPYC, Intel Xeon).", "HSE06 levels in VASP, 4 runs (99 to 102 atoms): 213 to 285 s each on 16 vCPUs (AMD EPYC, Intel Xeon).", "r²SCAN optical spectrum in VASP, 4 runs (99 to 102 atoms): 715 to 1,093 s each on 16 vCPUs (AMD EPYC)."]}